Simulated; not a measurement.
{"formula": "Cd2GeSiAs4", "space_group": "I-4", "property": "Seebeck coefficient against doping and temperature", "of": {"carriers": "holes"}, "method": {"name": "Boltzmann equation at a constant relaxation time, on r²SCAN's bands with spin–orbit coupling and without rVV10", "program": "The DFT code and BoltzTraP2 26.3.1", "known_error": "In our tests on 18 doped crystals with gaps under 1 eV in r²SCAN, it missed 76 measured coefficients by 24 μV/K in the median, and nine in ten by under 100."}, "notes": ["BoltzTraP2 interpolated the bands from 227 k-points that symmetry leaves distinct, and misses further points near the edges by about 2 meV.", "Each mass is that of one parabolic band with as many holes and the same conductivity or Seebeck coefficient. Those are of the holes alone, and count the undoped crystal's own among them.", "The values without an axis are for grains of all orientations side by side.", "While one sign of carrier conducts, the coefficient depends on how the relaxation time changes with energy, and not on its length. The second set of values has scattering in proportion to the density of states, which in doped crystals missed measurements by more, nearly always falling short, and sometimes had the wrong sign.", "Doping only moves the Fermi level in the static crystal's bands, which is crude at 10²¹ per cm³. Phonon drag and polarons are left out, and whether the crystal can be so doped or so heated isn't calculated."], "caution": "Some of these results are doubtful; see the notes after them.", "values": {"net_doping_per_cm3": [1e+18, 1e+19, 1e+20, 1e+21], "seebeck_coefficient_microvolt_per_K": {"300 K": [353, 192, 103, 44], "600 K": [528, 341, 189, 85], "900 K": [346, 431, 256, 118]}, "seebeck_coefficient_with_scattering_by_density_of_states_microvolt_per_K": {"300 K": [242, 79, 23, 1], "600 K": [359, 192, 63, 7], "900 K": [-357, 198, 114, 21]}, "seebeck_coefficient_by_axis_microvolt_per_K": {"a": {"300 K": [396, 225, 108, 43], "600 K": [550, 359, 193, 85], "900 K": [346, 439, 259, 118]}, "c": {"300 K": [318, 157, 95, 45], "600 K": [498, 314, 182, 84], "900 K": [345, 417, 250, 117]}}, "conductivity_over_relaxation_time_1e18_per_ohm_m_s": {"300 K": [0.1, 0.87, 6.4, 44], "600 K": [0.069, 0.67, 5.8, 41], "900 K": [0.075, 0.54, 5.0, 37]}, "conductivity_over_relaxation_time_by_axis_1e18_per_ohm_m_s": {"a": {"300 K": [0.068, 0.67, 6.3, 42], "600 K": [0.061, 0.6, 5.6, 40], "900 K": [0.071, 0.51, 4.8, 36]}, "c": {"300 K": [0.17, 1.3, 6.6, 48], "600 K": [0.087, 0.81, 6.2, 44], "900 K": [0.084, 0.6, 5.3, 39]}}, "undoped_seebeck_coefficient_microvolt_per_K": {"600 K": -364, "900 K": -250}, "undoped_seebeck_coefficient_with_scattering_by_density_of_states_microvolt_per_K": {"600 K": -516, "900 K": -334}, "undoped_seebeck_coefficient_by_axis_microvolt_per_K": {"a": {"600 K": -379, "900 K": -256}, "c": {"600 K": -339, "900 K": -239}}, "undoped_conductivity_over_relaxation_time_1e18_per_ohm_m_s": {"600 K": 0.0058, "900 K": 0.086}, "undoped_conductivity_over_relaxation_time_by_axis_1e18_per_ohm_m_s": {"a": {"600 K": 0.0054, "900 K": 0.083}, "c": {"600 K": 0.0065, "900 K": 0.093}}, "undoped_carriers_of_each_sign_per_cm3": {"600 K": 1.3e+16, "900 K": 2.5e+17}, "fermi_level_below_the_valence_band_top_eV": {"300 K": [-0.04, 0.04, 0.15, 0.36], "600 K": [-0.16, -0.04, 0.11, 0.33], "900 K": [-0.32, -0.14, 0.05, 0.3]}, "conductivity_mass_in_electron_masses": {"300 K": [0.28, 0.33, 0.44, 0.64], "600 K": [0.41, 0.42, 0.49, 0.69], "900 K": [0.52, 0.53, 0.57, 0.77]}, "seebeck_mass_in_electron_masses": {"300 K": [0.33, 0.42, 0.81, 1.5], "600 K": [0.66, 0.7, 0.94, 1.5], "900 K": [0.97, 0.98, 1.1, 1.5]}, "highest_power_factor_over_relaxation_time_1e10_W_per_m_K2_s": {"300 K": 8.6, "600 K": 30, "900 K": 52}, "doping_at_that_power_factor_per_cm3": {"300 K": 4e+20, "600 K": 7e+20, "900 K": 8e+20}, "seebeck_coefficient_at_that_power_factor_microvolt_per_K": {"300 K": 64, "600 K": 96, "900 K": 132}, "with_a_coefficient_of_at_least_100_microvolt_per_K": {"highest_power_factor_over_relaxation_time_1e10_W_per_m_K2_s": {"300 K": 7.0, "600 K": 30}, "doping_at_that_power_factor_per_cm3": {"300 K": 1e+20, "600 K": 7e+20}, "seebeck_coefficient_at_that_power_factor_microvolt_per_K": {"300 K": 101, "600 K": 100}}, "gap_of_these_bands_eV": 0.62}, "structure": {"cell": {"a": 5.927, "c": 11.061}, "sites": [["Cd", "2a", 0, 0, 0], ["Cd", "2c", 0, 0.5, 0.25], ["Ge", "2b", 0, 0, 0.5], ["Si", "2d", 0, 0.5, 0.75], ["As", "8g", 0.2158, 0.2557, 0.6278]], "relaxed_in": "r²SCAN+rVV10", "starting_structure": "a calculated one from the Open Quantum Materials Database"}, "ground_state": {"method": "r²SCAN+rVV10", "program": "dft", "energy_above_hull_meV_per_atom": 0, "magnetic_order": "none"}, "notes_on_the_results": {"notes": ["The undoped crystal's own electrons and holes change the coefficient by 10 μV/K or more up to 10¹⁸ per cm³ at 900 K, and the second set's often at heavier doping and lower temperature too. Those values hang on the gap, and on giving electrons and holes the same relaxation time. r²SCAN usually makes a gap too narrow. HSE06 gives these bands a gap of 1.01 eV.", "The bands have a gap of 0.62 eV, against a gap of 0.66 eV without spin–orbit coupling.", "Within 0.3 eV of their top, the valence bands have maxima at Γ (one valley) and at Γ (one valley, 0.19 eV lower).", "The undoped values hang on the gap, and the coefficient above all on the assumption that electrons and holes have the same relaxation time. At 600 K they hold only for a perfect crystal, since a real one's defects can outnumber so few carriers. At 300 K the gap is too wide for the sums to give them.", "The highest power factor is sought among the dopings of 10¹⁷ to 10²¹ per cm³ that give the coefficient the carriers' own sign, and leave the Fermi level within 0.5 eV of the gap. At 300 and 600 K its coefficient is under 100 μV/K in size, so the carriers' own conduction of heat would leave a poor thermoelectric.", "The remaining notes are on the crystal's structure and ground state.", "At its size, the gap in r²SCAN+rVV10 is typically 20 to 40% too narrow, by our tests, and can be under half the real one."]}, "run_times": {"this_property": ["r²SCAN single point, 2 runs (8 atoms): 8 s (4×4×4 k-mesh) and 16 s (200 k-points) on 4 vCPUs (AMD EPYC).", "r²SCAN single point with band energies, 2 runs (8 atoms, 128 k-points): 13 s (bands at 3 k-points) and 30 s (bands at 97 k-points) on 4 vCPUs (AMD EPYC).", "r²SCAN+SOC single point with band energies, 4 runs (8 atoms, 5×5×5 k-mesh): from 17 s (bands at 21 k-points) to 45 s (bands at 106 k-points) on 16 vCPUs (AMD EPYC), summing to 2.0 min.", "BoltzTraP2, band interpolation and Boltzmann transport (8 atoms, 10 bands, 227 irreducible k-points): 12 s on 4 vCPUs (AMD EPYC).", "BoltzTraP2, band interpolation and search for valleys (8 atoms, 10 bands, 227 irreducible k-points): 11 s on 4 vCPUs (AMD EPYC).", "Together these used 39 vCPU-minutes."]}}